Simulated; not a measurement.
{"formula": "PtS2", "space_group": "P-3m1", "property": "refractive index and optical absorption", "method": {"name": "r²SCAN+rVV10 by independent particles, moved to HSE06's gap, without excitons, local fields, phonons or spin–orbit coupling", "program": "dft", "known_error": "In our tests on 54 crystals with direct gaps over 1.2 eV, it missed the refractive index measured below the gap by 3% on average, while Abbe numbers were about a quarter too high, and absorption near the edge was often only half the measured."}, "notes": ["Local fields would lower the index and the absorption most for light polarised perpendicular to its layers. In our tests on four layered semiconductors, that index less the one within the layers was 0.2 to 0.6 too high, so a large birefringence may be half the real one, and a small one many times too small or of the wrong sign. If p, d or f levels of Pt form a band edge, spin–orbit coupling mixes them, which can brighten a weak or forbidden transition, though not one that parity forbids, and can shrink the spread between polarisations.", "The onsets share the error of HSE06's gap. In our tests on nine compounds of Pd, Pt or Ir without moments, none an oxide, fluoride or chloride, HSE06 missed the measured gap by 0.3 eV on average, either way.", "Coordinates of k are in the reciprocal axes of the conventional cell."], "caution": "Some of these results are doubtful; see the notes after them.", "values": {"refractive_index_at_long_wavelengths": 3.74, "electronic_permittivity": 14.0, "refractive_index_at_589_nm": 5.45, "refractive_index_at_589_nm_by_polarisation": {"across c": 5.83, "along c": 4.65}, "birefringence_at_long_wavelengths": 0.569, "birefringence_at_589_nm": 1.177, "abbe_number": null, "onset_of_direct_absorption_at_1_per_μm_eV": 1.62, "onset_above_band_gap_eV": 0.4, "onset_of_direct_absorption_at_10_per_μm_eV": 2.02, "direct_absorption_at_589_nm_per_μm": 19, "efficiency_of_an_ideal_solar_cell_0.5_μm_thick_by_direct_absorption_percent": 20.7}, "structure": {"cell": {"a": 3.552, "c": 5.127}, "sites": [["Pt", "1a", 0, 0, 0], ["S", "2d", "1/3", "2/3", 0.2391]], "relaxed_in": "r²SCAN+rVV10", "starting_structure": "a measured one from the Crystallography Open Database"}, "ground_state": {"method": "r²SCAN+rVV10", "program": "dft", "energy_above_hull_meV_per_atom": 0, "magnetic_order": "none"}, "notes_on_the_results": {"notes": ["Every transition is moved up by 0.59 eV, which makes the least direct gap 1.62 eV, as in HSE06. The band gap in HSE06 is 1.23 eV, and without phonons nothing is absorbed between the two.", "The transition across r²SCAN+rVV10's least direct gap, at a point near k = (0, 0.26, 0.28), is weak: its Kane energy 2|p|²/m is 0.94 eV, as a mean over polarisations (0.14 across c and 2.5 along c). The first transition at that point whose mean Kane energy is 1 eV or more lies 0.95 eV higher.", "Some polarisation reaches 1 per μm at 1.62 eV, and at 1.78 eV all of them do, a spread of 0.17 eV. By axis, it is first reached at 1.78 eV across c and 1.62 eV along c.", "Up to 9 eV, the mean ε₂, smoothed, has peaks of 20 at 2.5 eV, 18 at 3.8 eV, 6.7 at 6.6 eV and 6.9 at 8.3 eV.", "Light of 589 nm lies above the direct gap, so the index there is the real part of a complex one, which we haven't tested and which can change fast with the wavelength. The mean index doesn't rise from 656 nm to 486, where it is 4.84 and 4.60, so it has no Abbe number.", "Sunlight (AM1.5G) offers 38.7 mA/cm² above the band gap of 1.23 eV, of which a film 500 nm thick on a mirror, with no reflection at its front, absorbs 24.5. With only the radiative loss of a perfect absorber with that gap, a film's efficiency would be 20.7%. That counts only direct absorption. With so indirect a gap a real film also absorbs with a phonon's help, as silicon does, and could be far more efficient.", "Spin–orbit coupling, which is left out, widens the least direct gap by 0.07 eV, and may move the onsets by as much.", "The remaining notes are on the crystal's structure and ground state.", "At its size, the gap in r²SCAN+rVV10 is typically 20 to 40% too narrow, by our tests, and can be under half the real one."]}, "run_times": {"this_property": ["HSE06 single point with band energies (3 atoms, 288 k-points, bands at 3 k-points): 23 s on 16 vCPUs (AMD EPYC).", "HSE06 single point (3 atoms, 288 k-points): 8 s on 16 vCPUs (Intel Xeon).", "r²SCAN+rVV10 single point with independent-particle optics, 2 runs (3 atoms, 700 k-points): 13 s (1 k-point for the optics, 10 empty bands) and 2.3 min (17 empty bands) on 4 vCPUs (Intel Xeon).", "Together these used 18 vCPU-minutes."]}}